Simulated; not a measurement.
{"formula": "Ta3Be2B4", "space_group": "C2/m", "property": "orbital make-up of the electronic states", "method": {"name": "r²SCAN, with Löwdin's projections of the states", "program": "our DFT code", "known_error": "In our tests on 61 crystals, our DFT code and VASP agreed within 0.05 eV on a centre and 1 point on a share nine times in ten, but another choice of orbitals often changes a share by 10 to 60% of itself, and typically moves a centre by 0.1 eV, or by 0.3 for an early metal's d and 0.7 for a metal's p."}, "notes": ["Our DFT code projects the states on free atoms' orbitals, made orthogonal by Löwdin's method, and our own script averages over energy, so counts and shares are approximate.", "A shell's centre is the mean energy of the middle 80% of its filled states, over all its element's atoms, and its marks are the means around their 10% and 90% points. Its count includes its share of the bonds, so a formally empty shell has one too.", "Energies are from the Fermi level, and states are counted down to −17 eV. A shell may have gaps between its marks, so its centre is a mean and needn't be a level. Weight in a distant band can pull a mark far out, and the centre too.", "Densities of states are of both spins, and are converged to about 5%, except beside narrow peaks and in dips. Those at the Fermi level are averaged over about 0.1 eV, so beside a steep edge they take in its tail.", "The rest of the states lies in shells that aren't named, such as most elements' outer s, or in no orbital, as between the atoms. Most metals' empty p shells aren't projected on, so their neighbours' counts and shares take in part of that weight.", "These states are calculated without spin–orbit coupling, which would split Ta 5d."], "structure": {"cell": {"a": 8.544, "b": 3.188, "c": 6.426, "beta": 100.15}, "sites": [["Ta", "2a", 0, 0, 0], ["Ta", "4i", 0.3337, 0, 0.3314], ["Be", "4i", 0.3889, 0, 0.7234], ["B", "4i", 0.053, 0, 0.3936], ["B", "4i", 0.2764, 0, 0.9497]], "relaxed_in": "r²SCAN", "starting_structure": "a calculated one from the Alexandria database"}, "values": {"filled_shells": {"Ta 5d": {"electrons_per_atom": 3.9, "centre_eV": -4.22, "lower_mark_eV": -8.8, "upper_mark_eV": -1.3}, "B 2p": {"electrons_per_atom": 2.5, "centre_eV": -5.47, "lower_mark_eV": -9.5, "upper_mark_eV": -3.0}}, "states_at_the_fermi_level_per_eV_per_atom": 0.17, "mean_states_per_eV_per_atom_in_ranges_from_the_fermi_level": {"−1.5 to 0 eV": 0.11, "−0.3 to 0 eV": 0.15, "0 to 0.3 eV": 0.19, "0 to 1.5 eV": 0.25}, "shares_at_the_fermi_level_percent": {"Ta 5d": 78, "B 2p": 14, "the rest": 8}, "states_at_the_fermi_level_per_eV_per_atom_of_its_element": {"Ta 5d": 0.39, "B 2p": 0.053}}, "ground_state": {"method": "r²SCAN", "program": "our DFT code", "energy_above_hull_meV_per_atom": 0, "magnetic_order": "none"}, "notes_on_the_results": {"notes": ["Within 1.5 eV of the Fermi level the density of states, per eV and atom and averaged over about 0.1 eV, is highest (0.34) at the upper end of that range. Within 1.5 eV of the Fermi level it is lowest (0.053) at −0.90 eV."]}, "run_times": {"this_property": ["Our DFT code, r²SCAN single point with density of states (9 atoms, 864 k-points, 5,324-point k-mesh for the density of states): 14 s on 16 vCPUs (AMD EPYC)."]}}